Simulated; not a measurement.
{"formula": "NiRh5", "space_group": "Pmmm", "property": "magnetic ground state among collinear orders", "method": {"name": "r²SCAN", "program": "dft", "known_error": "On metals of V to Ni other than oxides and halides in our tests, it told rightly whether a magnet has a net moment or is an antiferromagnet in 82 of 96, made strong magnets' net moments 14% too large on average, and gave moments to 13 of 22 that have no magnetic order. Its competing phases and elements may have used any of our builds. Put on one zero, their energies agreed within 0.13 meV per atom in nine of ten, but about one magnetic run in fifty ended in another state."}, "notes": ["The moments are spins alone, and a site's is that within a sphere whose radius is about 0.4 of its atom's shortest bond.", "A label such as Rh2 counts that element's sites, in the structure's order.", "Plain r²SCAN's moments in the antiferromagnetic metals that we tested were about right where the measured ones are large, but 1 to 2 μB too high where those are about 2 μB or less. Plain r²SCAN also gives moments, small or large, to many metals that have no magnetic order."], "caution": "Some of these results are doubtful; see the notes after them.", "values": {"magnetic_order": "antiferromagnetic", "kind_of_order_is_decided_in_this_method": true, "net_moment_μB_per_formula_unit": 0.0, "site_moments_μB": {"Ni": [0.91, -0.91], "Rh2": [0.18, -0.18], "Rh3": [0.43, -0.43]}, "list_of_orders": [{"order": "the ground state's order (spins opposed in none of the Ni–Ni pairs at 2.67 Å, none at 3.76 Å and all of the Rh3–Rh3 pairs at 5.41 Å)", "energy_meV_per_magnetic_atom": -0.6}, {"order": "parallel spins", "energy_meV_per_magnetic_atom": 0}, {"order": "spins opposed in all of the Ni–Ni pairs at 2.67 Å and all at 3.76 Å (0.7 μB on Ni and no moment on Rh)", "energy_meV_per_magnetic_atom": 33}]}, "structure": {"cell": {"a": 2.672, "b": 3.757, "c": 7.953}, "sites": [["Ni", "1a", 0, 0, 0], ["Rh", "1h", 0.5, 0.5, 0.5], ["Rh", "2q", 0, 0, 0.3276], ["Rh", "2t", 0.5, 0.5, 0.1606]], "relaxed_in": "r²SCAN", "starting_structure": "a calculated one from the Alexandria database"}, "ground_state": {"method": "r²SCAN", "program": "dft", "energy_above_hull_meV_per_atom": 25}, "notes_on_the_results": {"notes": ["By their coarse meshes of k-points, the list's energies can be several meV off.", "Spins are parallel out to 7.51 Å, and opposed in all of the Ni–Ni pairs at 7.95 Å and in none at 7.97 Å. The spins form alternating (001) layers, 8.0 Å apart.", "This is the lowest state found from 19 collinear starts. The list's distances and energies, per Ni, are from rougher runs with fewer k-points, on the structure relaxed from parallel spins. With the two compared states relaxed and with the full k-points, this state lies 6.9 meV per Ni below parallel spins. The list leaves out further states, from +43 up."]}}